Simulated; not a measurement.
{"formula": "Fr2NaCoF6", "space_group": "C2/m", "property": "electric field gradients and quadrupole couplings", "method": {"name": "r²SCAN+U (U = 2.3 eV on Co)", "program": "dft", "known_error": "In our tests on 74 crystals, none a known magnet or with a U, 83 quadrupole couplings lay typically 10% from the measured ones, but small ones can be far off, and in four salts with nearly degenerate d orbitals Fe's Mössbauer splittings were mostly 1.6 to 3 times too large."}, "notes": ["The gradients are for atoms at rest. Vzz is the tensor's principal value of largest size. A coupling is the size of eQVzz/h, for the isotope's tabulated quadrupole moment Q (Stone, IAEA, INDC(NDS)-0833, 2021). A site's number counts its element's sites in the structure's order.", "We haven't compared a gradient at Fr1 and Fr2 with measurement, so the known error doesn't cover it.", "The gradients are those of the magnetic state, whose order, uneven filling of the orbitals or slight distortion can give a site a gradient or an asymmetry that the structure's symmetry forbids. Where it makes a site's atoms differ, the largest is given. An NQR line leaves out the hyperfine field of that order, which would split it.", "The values leave out spin–orbit coupling.", "The remaining notes are on the crystal's structure and ground state.", "Nearly all the compounds of Fr from which the hull is built are copies of like elements' compounds, so a missing competing phase is likelier than usual.", "In our tests on five chlorides and bromides, the gap in r²SCAN with a U was up to 1.5 eV too narrow. We have tested no fluoride, whose gap may be several eV too narrow.", "r²SCAN+U can choose the wrong magnetic order, or give one to a crystal that really has none.", "With a U, an order of the d orbitals can distort a crystal far more than it really does."], "caution": "The crystal's structure or ground state is in some doubt; see the notes after the results.", "values": {"sites": {"Fr1": {"Vzz_1e21_V_per_m2": 0.83, "asymmetry": 0.8}, "Fr2": {"Vzz_1e21_V_per_m2": 6.37, "asymmetry": 0.0}, "Na": {"Vzz_1e21_V_per_m2": -0.27, "asymmetry": 0.3, "Vzz_axis": "towards a neighbouring F", "isotope": "23Na", "quadrupole_coupling_size_MHz": 0.678, "highest_NQR_line_MHz": 0.344}, "Co1": {"Vzz_1e21_V_per_m2": 22.6, "asymmetry": 0.29, "isotope": "59Co", "quadrupole_coupling_size_MHz": 230, "highest_NQR_line_MHz": 48.9}, "Co2": {"Vzz_1e21_V_per_m2": 24.0, "asymmetry": 0.16, "isotope": "59Co", "quadrupole_coupling_size_MHz": 243, "highest_NQR_line_MHz": 52.0}, "F1": {"Vzz_1e21_V_per_m2": 8.04, "asymmetry": 0.27}, "F2": {"Vzz_1e21_V_per_m2": 7.29, "asymmetry": 0.19}, "F3": {"Vzz_1e21_V_per_m2": 8.35, "asymmetry": 0.14}, "F4": {"Vzz_1e21_V_per_m2": 7.63, "asymmetry": 0.22}}}, "structure": {"cell": {"a": 11.005, "b": 6.348, "c": 10.786, "beta": 109.92}, "sites": [["Fr", "4i", 0.1302, 0, 0.383], ["Fr", "4i", 0.2811, 0, 0.8478], ["Na", "4i", 0.405, 0, 0.2102], ["Co", "2a", 0, 0, 0], ["Co", "2d", 0, 0.5, 0.5], ["F", "4i", 0.1845, 0, 0.1082], ["F", "4i", 0.3981, 0, 0.6168], ["F", "8j", 0.0361, 0.2199, 0.8944], ["F", "8j", 0.1052, 0.2888, 0.6133]], "relaxed_in": "r²SCAN+U (U = 2.3 eV on Co)", "starting_structure": "a guess, made by putting other elements into another crystal's structure, with its cell estimated from like compounds, by learned potentials and a fit to DFT's volumes"}, "ground_state": {"method": "r²SCAN+U", "program": "dft", "energy_above_hull_meV_per_atom": 0, "magnetic_order": "antiferromagnetic", "kind_of_order_is_decided_in_this_method": false}, "notes_on_the_results": {"notes": ["The remaining notes are on the crystal's structure and ground state.", "The crystal's structure is within 0.1 Å of space group R-3m.", "The crystal's relaxation began in space group R-3m with 20 atoms in the primitive cell, and didn't keep that symmetry.", "The magnetic order is undecided, since the lowest states are too close to rank with confidence.", "The gap depends on the order: in r²SCAN+U and on the same k-points, another state, with a net moment of 4.0 μB per formula unit, has a gap that is 0.07 eV narrower.", "The electrons with a U may settle in several states, and this is the lowest that a search found in this cell."]}, "run_times": {"this_property": ["r²SCAN+U single point with electric field gradients (40 atoms, 54 k-points, spin-polarised): 63 s on 16 vCPUs (Intel Xeon)."]}}